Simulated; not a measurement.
{"formula": "TlVCl3", "space_group": "P6_3/mmc", "property": "Bader charges", "method": {"name": "r²SCAN+U+rVV10 (U = 1 eV on V), with Bader's analysis of the density", "program": "our DFT code", "known_error": "In our tests on over 100 crystals, our DFT code's and VASP's mean charges of an element differed by 0.01 e in the median, and by about 0.3 e at most, in perchlorates, where our DFT code's match a calculation with all the electrons."}, "notes": ["A Bader charge is not an oxidation state: in a salt it's usually smaller, and in an alloy it also counts how the atoms share the space.", "Our own script averages the atoms' charges, and gives any maximum of the density on a bond between two like atoms of a non-metal or metalloid to those atoms.", "The values leave out spin–orbit coupling.", "The remaining notes are on the crystal's structure and ground state.", "In our tests on five chlorides and bromides, the gap in r²SCAN with a U was up to 1.5 eV too narrow.", "With spin–orbit coupling a gap in r²SCAN+U+rVV10 is usually too narrow, so it needn't be nearer the real one than the gap without.", "r²SCAN+U+rVV10 can choose the wrong magnetic order, or give one to a crystal that really has none."], "values": {"mean_charges_e": {"Tl": 0.81, "V": 1.41, "Cl": -0.74}, "mean_basin_volumes_Å3": {"Tl": 30.7, "V": 10.7, "Cl": 26.8}}, "structure": {"cell": {"a": 6.887, "c": 5.932}, "sites": [["Tl", "2c", "1/3", "2/3", 0.25], ["V", "2a", 0, 0, 0], ["Cl", "6h", 0.8341, 0.6682, 0.25]], "relaxed_in": "r²SCAN+U+rVV10 (U = 1 eV on V)", "starting_structure": "a calculated one from the Materials Project"}, "ground_state": {"method": "r²SCAN+U+rVV10", "program": "our DFT code", "energy_above_hull_meV_per_atom": 0, "magnetic_order": "antiferromagnetic"}, "run_times": {"this_property": ["Our DFT code, r²SCAN+U+rVV10 single point with Bader charges (20 atoms, 80 k-points, spin-polarised): 38 s on 16 vCPUs (Intel Xeon)."]}}